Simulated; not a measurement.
{"formula": "Y6Rh5Ga", "space_group": "Immm", "property": "plasma frequency and Fermi velocity", "method": {"name": "r²SCAN", "program": "The DFT code and BoltzTraP2 26.3.1", "known_error": "In our tests on 28 metals, its plasma frequencies missed the measured ones by 13% in the median and were mostly too high, most of all in the magnets Fe and FeSn, at 1.7 and 2.6 times the measured."}, "notes": ["BoltzTraP2 interpolated the bands from 2428 irreducible k-points. The sums over the Fermi surface are at 300 K, without spin–orbit coupling. The plasma frequency is Drude's, unscreened. All electrons are taken to have one mean free path λ, which isn't calculated. Correlations that make electrons heavier are left out."], "values": {"plasma_frequency_eV": 4.28, "rms_fermi_velocity_1e5_m_per_s": 5.45, "resistivity_times_mean_free_path_1e-16_ohm_m2": 15.5, "lowest_plasma_frequency_eV": 3.83, "highest_plasma_frequency_eV": 4.59, "resistivity_times_mean_free_path_along_best_axis_1e-16_ohm_m2": 14.0, "resistivity_times_mean_free_path_along_worst_axis_1e-16_ohm_m2": 18.6}, "structure": {"cell": {"a": 4.853, "b": 6.917, "c": 14.61}, "sites": [["Y", "4g", 0, 0.2418, 0], ["Y", "8l", 0, 0.2536, 0.3307], ["Rh", "2b", 0, 0.5, 0.5], ["Rh", "4i", 0, 0, 0.1676], ["Rh", "4j", 0.5, 0, 0.3349], ["Ga", "2c", 0.5, 0.5, 0]], "relaxed_in": "r²SCAN", "starting_structure": "a calculated one from the Alexandria database"}, "ground_state": {"method": "r²SCAN", "program": "dft", "energy_above_hull_meV_per_atom": 42, "magnetic_order": "none"}, "notes_on_the_results": {"notes": ["The plasma frequency is 4.59 eV along a, 4.40 along c and 3.83 along b, with a root mean square of 4.28. On their own k-mesh, these sums have 0.48 states per eV and atom at the Fermi level.", "The resistivity times λ is 14.0 × 10⁻¹⁶ Ω m² along a, 14.5 along c and 18.6 along b, with a harmonic mean of 15.5."]}, "run_times": {"this_property": ["r²SCAN single point with band energies, 11 runs (12 atoms, 192 k-points): from 10 s (bands at 159 k-points) to 43 s (bands at 320 k-points) on 16 vCPUs, summing to 5.0 min.", "BoltzTraP2, band interpolation and Boltzmann transport, 5 runs (12 atoms, 7 bands): from 3 s (65 irreducible k-points) to 42 s (2,428 irreducible k-points) on 4 vCPUs (AMD EPYC), summing to 67 s.", "Together these used 85 vCPU-minutes."]}}